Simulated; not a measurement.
{"series": "Ions by the loss of F from TiFₙ(OH), in the gas", "what_changes": "the number of F ligands, n", "about": "These values are gathered from the members' own records, and the series may have further members that aren't given here. A pair of members is compared in the methods that have both. The methods disagree on it if two put it in opposite orders, each by more than any stated margin, and it's otherwise too close to tell if one is within that margin. Signs are counted likewise. A percentage is null where the mean size is within the margin. Agreement between methods doesn't show that they're right.", "quantities": [{"quantity": "the threshold at 0 K of dissociative attachment, with the electron on what is lost, in eV", "methods_and_checks": ["A threshold is the least energy that an electron has to bring for the parts at rest, with no barrier or resonance calculated, and a negative one means that the step gives out energy. Single points in PySCF, in a triple-zeta basis with diffuse functions (quadruple zeta for CCSD(T)), on ωB97X-D3(BJ) structures, with a shared spin–orbit shift and, unless the value is vertical, zero-point energy. A member may never have been made. Each ion has the lowest form that any start reached. Other isomers weren't searched for, and may lie lower. Thresholds of attachment aren't checked against measurements."], "members": [{"member": "e⁻ + TiF(OH) → Ti(OH) + F⁻", "note": "The doublet of Ti(OH) lies too close to its quartet to be sure of its spin.", "ωB97M-V": 3.23, "PBE0-D3(BJ)": 3.21, "r²SCAN-D4": 3.31, "B2GP-PLYP-D3(BJ)": 3.3, "CCSD(T)": 3.44}, {"member": "e⁻ + TiF2(OH) → TiF(OH) + F⁻", "ωB97M-V": 2.99, "PBE0-D3(BJ)": 3.01, "r²SCAN-D4": 3.18, "B2GP-PLYP-D3(BJ)": 2.97, "CCSD(T)": 3.14}, {"member": "e⁻ + TiF3(OH) → TiF2(OH) + F⁻", "ωB97M-V": 2.25, "PBE0-D3(BJ)": 2.39, "r²SCAN-D4": 2.74, "B2GP-PLYP-D3(BJ)": 2.37, "CCSD(T)": 2.43}], "agreement": {"margin": 0.05, "all methods": {"on_each_member's_sign": {"agree": 3, "disagree": 0}, "on_each_pair's_order": {"agree": 3, "disagree": 0}}, "PBE0-D3(BJ) against ωB97M-V": {"on_each_member's_sign": {"agree": 3, "disagree": 0}, "on_each_pair's_order": {"agree": 3, "disagree": 0}, "mean_difference": 0.0467, "mean_absolute_difference_as_percent_of_the_mean_size": 2.1, "mean_absolute_difference_in_changes_between_members_as_percent_of_their_mean_size": 16.3}, "r²SCAN-D4 against ωB97M-V": {"on_each_member's_sign": {"agree": 3, "disagree": 0}, "on_each_pair's_order": {"agree": 3, "disagree": 0}, "mean_difference": 0.253, "mean_absolute_difference_as_percent_of_the_mean_size": 9.0, "mean_absolute_difference_in_changes_between_members_as_percent_of_their_mean_size": 41.8}, "B2GP-PLYP-D3(BJ) against ωB97M-V": {"on_each_member's_sign": {"agree": 3, "disagree": 0}, "on_each_pair's_order": {"agree": 3, "disagree": 0}, "mean_difference": 0.0567, "mean_absolute_difference_as_percent_of_the_mean_size": 2.5, "mean_absolute_difference_in_changes_between_members_as_percent_of_their_mean_size": 14.3}, "CCSD(T) against ωB97M-V": {"on_each_member's_sign": {"agree": 3, "disagree": 0}, "on_each_pair's_order": {"agree": 3, "disagree": 0}, "mean_difference": 0.18, "mean_absolute_difference_as_percent_of_the_mean_size": 6.4, "mean_absolute_difference_in_changes_between_members_as_percent_of_their_mean_size": 6.1}}}, {"quantity": "the threshold at 0 K of dissociative ionisation, in eV", "methods_and_checks": ["A threshold is the least energy that an electron has to bring for the parts at rest, with no barrier or resonance calculated, and a negative one means that the step gives out energy. Single points in PySCF, in a triple-zeta basis with diffuse functions (quadruple zeta for CCSD(T)), on ωB97X-D3(BJ) structures, with a shared spin–orbit shift and, unless the value is vertical, zero-point energy. A member may never have been made. Each ion has the lowest form that any start reached. Other isomers weren't searched for, and may lie lower. The check that follows covers only the members that are marked as within it. On 16 measured thresholds of dissociative ionisation (of halomethanes, three hydrides and three carbonyls), ωB97M-V is off by a mean of 0.25 eV (2.1%), which passes the limit of 3% that was set beforehand, as do its trends."], "members": [{"member": "e⁻ + TiF(OH) → Ti(OH)⁺ + F + 2 e⁻", "note": "In PBE0-D3(BJ) and r²SCAN-D4, Ti(OH)⁺ slid away from the electronic state that it started in.", "ωB97M-V": 12.91, "PBE0-D3(BJ)": 12.87, "r²SCAN-D4": 13.03, "B2GP-PLYP-D3(BJ)": 13.08, "CCSD(T)": 13.26}, {"member": "e⁻ + TiF2(OH) → TiF(OH)⁺ + F + 2 e⁻", "ωB97M-V": 13.58, "PBE0-D3(BJ)": 13.53, "r²SCAN-D4": 13.76, "B2GP-PLYP-D3(BJ)": 13.63, "CCSD(T)": 13.8}, {"member": "e⁻ + TiF3(OH) → TiF2(OH)⁺ + F + 2 e⁻", "ωB97M-V": 14.31, "PBE0-D3(BJ)": 14.22, "r²SCAN-D4": 14.35, "B2GP-PLYP-D3(BJ)": 14.31, "CCSD(T)": 14.42}], "agreement": {"margin": 0.05, "all methods": {"on_each_member's_sign": {"agree": 3, "disagree": 0}, "on_each_pair's_order": {"agree": 3, "disagree": 0}}, "PBE0-D3(BJ) against ωB97M-V": {"on_each_member's_sign": {"agree": 3, "disagree": 0}, "on_each_pair's_order": {"agree": 3, "disagree": 0}, "mean_difference": -0.06, "mean_absolute_difference_as_percent_of_the_mean_size": 0.4, "mean_absolute_difference_in_changes_between_members_as_percent_of_their_mean_size": 3.6}, "r²SCAN-D4 against ωB97M-V": {"on_each_member's_sign": {"agree": 3, "disagree": 0}, "on_each_pair's_order": {"agree": 3, "disagree": 0}, "mean_difference": 0.113, "mean_absolute_difference_as_percent_of_the_mean_size": 0.8, "mean_absolute_difference_in_changes_between_members_as_percent_of_their_mean_size": 10.0}, "B2GP-PLYP-D3(BJ) against ωB97M-V": {"on_each_member's_sign": {"agree": 3, "disagree": 0}, "on_each_pair's_order": {"agree": 3, "disagree": 0}, "mean_difference": 0.0733, "mean_absolute_difference_as_percent_of_the_mean_size": 0.5, "mean_absolute_difference_in_changes_between_members_as_percent_of_their_mean_size": 12.1}, "CCSD(T) against ωB97M-V": {"on_each_member's_sign": {"agree": 3, "disagree": 0}, "on_each_pair's_order": {"agree": 3, "disagree": 0}, "mean_difference": 0.227, "mean_absolute_difference_as_percent_of_the_mean_size": 1.7, "mean_absolute_difference_in_changes_between_members_as_percent_of_their_mean_size": 17.1}}}, {"quantity": "the threshold at 0 K of dissociative attachment, with the electron on what remains, in eV", "methods_and_checks": ["A threshold is the least energy that an electron has to bring for the parts at rest, with no barrier or resonance calculated, and a negative one means that the step gives out energy. Single points in PySCF, in a triple-zeta basis with diffuse functions (quadruple zeta for CCSD(T)), on ωB97X-D3(BJ) structures, with a shared spin–orbit shift and, unless the value is vertical, zero-point energy. A member may never have been made. Each ion has the lowest form that any start reached. Other isomers weren't searched for, and may lie lower. Thresholds of attachment aren't checked against measurements."], "members": [{"member": "e⁻ + TiF(OH) → Ti(OH)⁻ + F", "ωB97M-V": 5.77, "PBE0-D3(BJ)": 5.79, "r²SCAN-D4": 6.02, "B2GP-PLYP-D3(BJ)": 5.91, "CCSD(T)": 5.87}, {"member": "e⁻ + TiF2(OH) → TiF(OH)⁻ + F", "note": "In the reference determinant of B2GP-PLYP-D3(BJ), TiF(OH)⁻ is a mixture of spins (⟨S²⟩ is 1.01, against 0.75 for a pure doublet), which makes B2GP-PLYP-D3(BJ) less sure.", "ωB97M-V": 5.56, "PBE0-D3(BJ)": 5.67, "r²SCAN-D4": 5.94, "B2GP-PLYP-D3(BJ)": 5.69, "CCSD(T)": 5.69}, {"member": "e⁻ + TiF3(OH) → TiF2(OH)⁻ + F", "note": "In the reference determinant of CCSD(T), TiF2(OH)⁻ is a mixture of spins (⟨S²⟩ is 0.56, against 0.00 for a pure singlet), which makes CCSD(T) less sure.", "ωB97M-V": 4.89, "PBE0-D3(BJ)": 5.05, "r²SCAN-D4": 5.45, "B2GP-PLYP-D3(BJ)": 5.14, "CCSD(T)": 5.13}], "agreement": {"margin": 0.05, "all methods": {"on_each_member's_sign": {"agree": 3, "disagree": 0}, "on_each_pair's_order": {"agree": 3, "disagree": 0}}, "PBE0-D3(BJ) against ωB97M-V": {"on_each_member's_sign": {"agree": 3, "disagree": 0}, "on_each_pair's_order": {"agree": 3, "disagree": 0}, "mean_difference": 0.0967, "mean_absolute_difference_as_percent_of_the_mean_size": 1.8, "mean_absolute_difference_in_changes_between_members_as_percent_of_their_mean_size": 15.9}, "r²SCAN-D4 against ωB97M-V": {"on_each_member's_sign": {"agree": 3, "disagree": 0}, "on_each_pair's_order": {"agree": 3, "disagree": 0}, "mean_difference": 0.397, "mean_absolute_difference_as_percent_of_the_mean_size": 7.3, "mean_absolute_difference_in_changes_between_members_as_percent_of_their_mean_size": 35.2}, "B2GP-PLYP-D3(BJ) against ωB97M-V": {"on_each_member's_sign": {"agree": 3, "disagree": 0}, "on_each_pair's_order": {"agree": 3, "disagree": 0}, "mean_difference": 0.173, "mean_absolute_difference_as_percent_of_the_mean_size": 3.2, "mean_absolute_difference_in_changes_between_members_as_percent_of_their_mean_size": 13.6}, "CCSD(T) against ωB97M-V": {"on_each_member's_sign": {"agree": 3, "disagree": 0}, "on_each_pair's_order": {"agree": 3, "disagree": 0}, "mean_difference": 0.157, "mean_absolute_difference_as_percent_of_the_mean_size": 2.9, "mean_absolute_difference_in_changes_between_members_as_percent_of_their_mean_size": 15.9}}}]}